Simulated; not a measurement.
{"formula": "C4H14O8P2Zn", "space_group": "C2/c", "property": "band gap", "method": {"name": "HSE06, without phonons or spin–orbit coupling, but for the values that name the coupling", "program": "dft"}, "notes": ["HSE06's band edges were sought on its k-mesh, at points where the ground state's bands lie at or near their edges, and where its own levels pointed to a narrower gap. So a place that symmetry doesn't fix is usually taken from those bands, and is only rough.", "Coordinates of k are in the reciprocal axes of the conventional cell."], "caution": "The crystal's structure or ground state is in some doubt; see the notes after the results.", "structure": {"cell": {"a": 18.285, "b": 7.991, "c": 8.273, "beta": 116.03}, "sites": [["Zn", "4e", 0, 0.0588, 0.25], ["H", "8f", 0.0506, 0.3085, 0.0421], ["H", "8f", 0.1005, 0.3772, 0.9416], ["H", "8f", 0.1056, 0.4726, 0.6574], ["H", "8f", 0.1596, 0.2659, 0.3744], ["H", "8f", 0.1936, 0.0212, 0.5882], ["H", "8f", 0.2149, 0.3995, 0.5565], ["H", "8f", 0.2467, 0.1581, 0.7706], ["C", "8f", 0.1968, 0.1504, 0.6348], ["C", "8f", 0.2111, 0.2708, 0.5079], ["P", "8f", 0.1043, 0.1914, 0.6513], ["O", "8f", 0.0326, 0.198, 0.4634], ["O", "8f", 0.0945, 0.0671, 0.7785], ["O", "8f", 0.099, 0.3729, 0.0582], ["O", "8f", 0.112, 0.3695, 0.7392]], "relaxed_in": "r²SCAN+rVV10", "starting_structure": "a measured one from the Crystallography Open Database"}, "values": {"band_gap_eV": 7.18, "gap_type": "indirect", "valence_top_at": "near k = (0.61, 0, −0.31)", "conduction_bottom_at": "Γ", "least_direct_gap_eV": 7.21, "least_direct_gap_at": "Γ", "band_gap_with_spin_orbit_eV": 7.18}, "ground_state": {"method": "r²SCAN+rVV10", "program": "dft", "energy_above_hull_meV_per_atom": 42, "band_gap_eV": 5.93, "magnetic_order": "none"}, "notes_on_the_results": {"notes": ["At their nearest, the two edges' k-points lie 0.26 Å⁻¹ apart.", "Spin–orbit coupling doesn't change the gap in r²SCAN on this structure, and so is taken not to change HSE06's.", "The remaining notes are on the crystal's structure and ground state.", "Its volume ends 6% smaller than in the measured structure from which it began."], "on_the_method": {"known_error": "In our tests on 19 crystals other than halides to which it gave over 6 eV, HSE06 missed the measured gap, mostly an edge of absorption, by 0.65 eV on average, and was usually too narrow."}}, "run_times": {"this_property": ["HSE06 single point with band energies (58 atoms, 12 k-points, bands at 5 k-points): 46 s on 16 vCPUs (AMD EPYC).", "r²SCAN single point, 2 runs (58 atoms): 12 s (16 k-points) and 17 s (75 k-points) on 16 vCPUs (AMD EPYC).", "r²SCAN single point with band energies, 3 runs (58 atoms, 16 k-points): from 12 s (bands at 15 k-points) to 15 s (bands at 49 k-points) on 16 vCPUs (AMD EPYC), summing to 39 s.", "r²SCAN+SOC single point with band energies (58 atoms, 16 k-points, with a search for the band edges over many further k-points): 42 s on 16 vCPUs (AMD EPYC).", "Together these used 42 vCPU-minutes.", "Of these, the runs added for a study of the band edges with spin–orbit coupling (methods run: r²SCAN, r²SCAN+SOC) used 29 vCPU-minutes.", "A calculation may also rest on runs that weren't added for it."]}}